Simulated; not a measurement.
{"formula": "Sr2ZrO2S2", "space_group": "I4/mmm", "property": "band gap", "method": {"name": "HSE06, without phonons or spin–orbit coupling, but for the values that name the coupling", "program": "dft", "known_error": "In our tests on 150 semiconductors to which it gave 1 to 4 eV, HSE06 missed the measured gap by 0.3 eV on average, and was up to about 1 eV too narrow in ionic ones."}, "values": {"band_gap_eV": 3.5, "gap_type": "direct", "valence_top_at": "Γ", "conduction_bottom_at": "Γ", "least_direct_gap_eV": 3.5, "band_gap_with_spin_orbit_eV": 3.45}, "structure": {"cell": {"a": 4.198, "c": 15.385}, "sites": [["Sr", "4e", 0, 0, 0.3662], ["Zr", "2a", 0, 0, 0], ["O", "4c", 0, 0.5, 0], ["S", "4e", 0, 0, 0.1679]], "relaxed_in": "r²SCAN", "starting_structure": "a calculated one from the Alexandria database"}, "ground_state": {"method": "r²SCAN", "program": "dft", "energy_above_hull_meV_per_atom": 79, "band_gap_eV": 2.83, "magnetic_order": "none"}, "notes_on_the_results": {"notes": ["The gap with spin–orbit coupling is HSE06's, less the 0.05 eV that the coupling takes from the gap in r²SCAN on this structure."]}, "run_times": {"this_property": ["HSE06 single point with band energies (7 atoms, 64 k-points, bands at 2 k-points): 11 s on 16 vCPUs (Intel Xeon).", "r²SCAN+SOC single point with band energies (7 atoms, 64 k-points, with a search for the band edges over many further k-points): 8 s on 16 vCPUs (Intel Xeon).", "Together these used 5.1 vCPU-minutes.", "Of these, the runs added for a study of the band edges with spin–orbit coupling (methods run: r²SCAN+SOC) used 2.1 vCPU-minutes.", "A calculation may also rest on runs that weren't added for it."]}}